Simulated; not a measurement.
{"formula": "Sb7O6F9", "space_group": "Aem2", "property": "Bader charges", "method": {"name": "r²SCAN+rVV10, with Bader's analysis of the density", "program": "our DFT code", "known_error": "In our tests on over 100 crystals, our DFT code's and VASP's mean charges of an element differed by 0.01 e in the median, and by about 0.3 e at most, in perchlorates, where our DFT code's match a calculation with all the electrons."}, "notes": ["Sites are numbered by element in the order of the structure's list, and are given only where an element's atoms differ by 0.05 e or more.", "A Bader charge is not an oxidation state: in a salt it's usually smaller, and in an alloy it also counts how the atoms share the space.", "Our own script averages the atoms' charges, and gives any maximum of the density on a bond between two like atoms of a non-metal or metalloid to those atoms.", "The values leave out spin–orbit coupling.", "The remaining notes are on the crystal's structure and ground state.", "The gap in r²SCAN+rVV10 is typically 20 to 30% too narrow, by our tests."], "caution": "The crystal's structure or ground state is in some doubt; see the notes after the results.", "values": {"mean_charges_e": {"Sb": 2.1, "O": -1.29, "F": -0.77}, "charges_of_unlike_sites_e": {"Sb1": 2.25, "Sb2": 2.01, "Sb3": 2.14, "Sb4": 2.06}, "mean_basin_volumes_Å3": {"Sb": 19.7, "O": 15.2, "F": 14.3}}, "structure": {"cell": {"a": 5.486, "b": 44.205, "c": 5.907}, "sites": [["Sb", "4c", 0.2289, 0.25, 0], ["Sb", "8d", 0.1983, 0.1049, 0.1211], ["Sb", "8d", 0.2042, 0.1745, 0.3849], ["Sb", "8d", 0.2499, 0.0271, 0.474], ["O", "4a", 0, 0, 0.3412], ["O", "4b", 0.5, 0, 0.3417], ["O", "8d", 0.0439, 0.1466, 0.1654], ["O", "8d", 0.0651, 0.0914, 0.4163], ["F", "4c", 0.4349, 0.25, 0.3986], ["F", "8d", 0.1395, 0.2203, 0.7603], ["F", "8d", 0.2563, 0.0446, 0.1569], ["F", "8d", 0.3639, 0.1963, 0.117], ["F", "8d", 0.4734, 0.1457, 0.383]], "relaxed_in": "r²SCAN+rVV10", "starting_structure": "a calculated one from the Materials Project"}, "ground_state": {"method": "r²SCAN+rVV10", "program": "our DFT code", "energy_above_hull_meV_per_atom": 57, "magnetic_order": "none"}, "notes_on_the_results": {"notes": ["The remaining notes are on the crystal's structure and ground state.", "The crystal's relaxation moved far from the starting structure."]}, "run_times": {"this_property": ["Our DFT code, r²SCAN+rVV10 single point with Bader charges (44 atoms, 56 k-points): 1.7 min on 16 vCPUs (Intel Xeon)."]}}